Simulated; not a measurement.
{"formula": "Ba6Ag2Ga", "space_group": "Fmmm", "property": "one free layer's structure and bands, and the energy to peel it off the crystal", "method": {"name": "r²SCAN+rVV10", "program": "dft", "known_error": "Layers with moments or a Hubbard U are all but untested against measurement, and in our tests of r²SCAN+rVV10 on others its exfoliation energies lay within the wide scatter of measurements for three crystals and 35% under the one measurement for a fourth, and of gapless layers only graphene has been compared, whose work function it put 0.3 eV too low."}, "notes": ["The layer's values leave out spin–orbit coupling.", "r²SCAN can give a metal moments that the real one lacks, so the layer's may be false, and so may the bands that it has with them.", "The layer was relaxed with about 14 Å of vacuum between its images, keeping its symmetry, and wasn't tested for distortions or unstable vibrations. Its cell is converged to about 0.3% by its stress, with any steps made between relaxations in fixed cells.", "The space group and the ground state are the bulk crystal's, as are the sizes of the errors in the later notes, though their warnings about the method hold for the layer too."], "caution": "Some of these results are doubtful; see the notes after them.", "structure": {"free_layer": {"layer_group_in_its_standard_setting": "cmmm", "cell": {"a": 5.729, "b": 9.048, "gamma": 108.46}, "columns": ["element", "x", "y", "height_Å", "moment_within_its_sphere_μB"], "atoms": [["Ba", 0.3356, 0.6712, -1.925, 0.06], ["Ba", 0.6644, 0.3288, -1.925, 0.06], ["Ba", 0.0, 0.0, -1.873, 0.05], ["Ba", 0.0, 0.0, 1.873, 0.05], ["Ba", 0.3356, 0.6712, 1.925, 0.06], ["Ba", 0.6644, 0.3288, 1.925, 0.06], ["Ag", 0.168, 0.336, 0.0, 0.04], ["Ag", 0.832, 0.664, 0.0, 0.04], ["Ga", 0.5, 0.0, 0.0, -0.1]], "relaxed_in": "r²SCAN+rVV10"}, "bulk_crystal": {"cell": {"a": 5.816, "b": 15.251, "c": 17.374}, "sites": [["Ba", "8h", 0, 0.3749, 0], ["Ba", "16m", 0, 0.1252, 0.1653], ["Ag", "8i", 0, 0, 0.3342], ["Ga", "4a", 0, 0, 0]], "relaxed_in": "r²SCAN+rVV10", "starting_structure": "a calculated one from the Alexandria database"}}, "values": {"exfoliation_energy_meV_per_Å2": 43.7, "exfoliation_energy_meV_per_atom": 245, "layer_band_gap_eV": 0.0, "layer_states_at_fermi_level_per_eV_per_atom": 0.8, "layer_work_function_eV": 2.77, "layer_magnetic_order": "ferromagnetic", "layer_net_moment_μB_per_formula_unit": 2.15, "layer_thickness_between_outermost_nuclei_Å": 3.85, "layer_strain_when_freed_percent": {"least": -1.5, "greatest": -1.2}, "layer_spacing_in_the_crystal_Å": 7.63, "shortest_contact_between_layers_Å": 4.77}, "ground_state": {"method": "r²SCAN+rVV10", "program": "dft", "energy_above_hull_meV_per_atom": 0, "magnetic_order": "ferromagnetic", "kind_of_order_is_decided_in_this_method": false}, "notes_on_the_results": {"notes": ["Those differ slightly, which adds to the error of any difference between the runs, and can by itself fail a check.", "The crystal's own moments died in the free layer, whose moments come from a start with parallel spins.", "The shortest contact between the crystal's layers is Ba–Ba, which may be partly a chemical bond, unlike those in the van der Waals crystals of our tests.", "The remaining notes are on the crystal's structure and ground state.", "The magnetic order is undecided, since no order with opposed spins was tried. DFT often gives a metal weak moments that the real one lacks, so this one's may not be real."]}, "run_times": {"this_property": ["r²SCAN+rVV10 single point, 5 runs (9 atoms, 540 k-points, spin-polarised): 4.1 to 5.5 min each on 16 vCPUs (AMD EPYC), summing to 24 min.", "r²SCAN+rVV10 single point, 5 runs (9 atoms, 60 k-points, spin-polarised, cell with vacuum): 1.9 to 7.7 min each on 16 vCPUs (AMD EPYC), summing to 19 min.", "r²SCAN+rVV10 relaxation in a fixed cell, 5 runs (9 atoms, 60 k-points, spin-polarised, cell with vacuum): from 2.5 min (2 steps) to 4.9 min (5 steps) on 16 vCPUs (AMD EPYC), summing to 16 min.", "r²SCAN+rVV10 single point with band energies (9 atoms, 60 k-points, bands at 82 k-points, spin-polarised, cell with vacuum): 2.3 min on 16 vCPUs (AMD EPYC).", "Together these used 16 vCPU-hours."]}}